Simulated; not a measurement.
{"material": "monolayer WSi₂N₄ on 1T-TaS₂", "family": "contacts to monolayer semiconductors", "design": {"channel": "WSi2N4", "contact": "1T-TaS2", "face": null}, "system": "monolayer WSi₂N₄ on 1T-TaS₂", "channel": "WSi₂N₄", "contact": "1T-TaS₂", "contact_structure": "1T", "contact_face": "(0001)", "method": "One unstrained sheet on a slab of the contact, relaxed in r²SCAN+rVV10 by our DFT code, with 0.1 eV of Gaussian smearing, from a structure that the learned potential PET-MAD had chosen and relaxed. The free sheet's HSE06 band edges, with spin–orbit shifts from r²SCAN in VASP, are placed by the electrostatic potential at the sheet's innermost atoms. The values are the cells' weighted mean.", "check_against_measurements": {"summary": "Against published spectra of 18 monolayers on clean conductors (such as those of Bruix et al.), hole barriers were 0.20 eV off (root mean square, and 0.64 at worst), and the change from one channel to another 0.13 eV off, while three monolayer transistors' electron barriers (Xing et al. and Liu et al.) were 0.16 to 0.63 eV under the calculated ones. The change from one contact to another is much less sure: in those spectra it was 0.23 eV off, no better than predicting no change (0.20), and in devices, mostly of thicker flakes that were calculated as one sheet, it was 0.34 eV off against 0.42, a gain that rests on one laboratory's series, with only 5 of 14 large calculated changes measured at half their size or more. One more measured contact gave no result, as its relaxation didn't settle. A later comparison, with one spectrum each of MoSSe, WSSe, PtTe₂, phosphorene, arsenene and PbI₂ (such as that of Sakano et al.), was worse: their hole barriers were 0.38 eV off (0.73 for phosphorene), and a change of channel 0.41 eV, against 0.73 for predicting none. Beyond those, only the dichalcogenides of Mo and W, PtSe₂, InSe and GaSe were compared. The other properties, the metallic compounds and most of the other contacts weren't.", "properties": {"electron barrier": {"bar": "missed, with an error of 0.23 eV in a change of contact in spectra, against 0.20 for predicting no change, though it met the bar in devices and, over all the spectra, for a change of channel", "least_change_taken_as_resolved": "0.45 eV"}, "hole barrier": {"bar": "missed, with an error of 0.23 eV in a change of contact in spectra, against 0.20 for predicting no change, though it met the bar in devices and, over all the spectra, for a change of channel", "least_change_taken_as_resolved": "0.45 eV"}}, "failed": {"a barrier's change between two contacts, against spectra": "an error in a change of 0.23 eV, against a bar of 0.40 and 0.20 for predicting no change, though it beat that against devices"}}, "limits": "This is an ideal, clean and static contact to an undoped sheet, unlike a metal that is evaporated straight onto one. The free sheet's edges are moved rigidly, which leaves out the contact's screening of the gap and the mixing of their states. Barriers read from transistors can be far lower. Only pure Fe, Co and Ni have spin, and no charge density wave is looked for. The sheet can shift one thin slab's work function by up to about 0.3 eV.", "definitions": "The electron barrier is the sheet's conduction edge less the Fermi level, and the hole barrier the Fermi level less its valence edge. The spacing is between the two facing planes of atoms. The work of separation parts the two without letting either relax.", "free_sheet": {"structure": "MoSi₂N₄ type (α₁)", "lattice_A": [2.892, 2.892], "ionisation_energy_eV": 5.548, "electron_affinity_eV": 2.854}, "values": {"electron_barrier_eV": 2.168, "hole_barrier_eV": 0.526, "work_function_of_slab_underside_eV": 5.195, "vacuum_level_change_on_adding_sheet_eV": -0.162, "rigid_work_of_separation_J_per_m2": 0.314, "spacing_between_outer_planes_A": 3.247}, "cells": [{"contact_thickness": "2 layers", "contact_strains": [-0.0078, -0.0078], "area_A2": 28.97, "weight": 0.807, "values": {"electron_barrier_eV": 2.143, "hole_barrier_eV": 0.551, "work_function_of_slab_underside_eV": 5.187, "vacuum_level_change_on_adding_sheet_eV": -0.178, "rigid_work_of_separation_J_per_m2": 0.317, "spacing_between_outer_planes_A": 3.246}, "largest_force_eV_per_A": 0.022, "structure_from_learned_potential": {"cell_A": [[5.784, 0.0, 0.0], [-2.892, 5.009, 0.0], [0.0, 0.0, 33.589]], "symbols": ["W", "N", "Si", "N", "N", "Si", "N", "W", "N", "Si", "N", "N", "Si", "N", "W", "N", "Si", "N", "N", "Si", "N", "W", "N", "Si", "N", "N", "Si", "N", "S", "S", "S", "Ta", "Ta", "Ta", "S", "S", "S", "S", "S", "S", "Ta", "Ta", "Ta", "S", "S", "S"], "positions_A": [[0.378, 4.454, 23.084], [0.378, 6.123, 24.355], [0.378, 6.121, 26.08], [1.824, 5.287, 26.589], [0.378, 6.124, 21.815], [0.378, 6.124, 20.082], [1.823, 5.289, 19.591], [-1.067, 6.958, 23.084], [-1.068, 8.628, 24.355], [-1.068, 8.626, 26.08], [0.378, 7.791, 26.589], [-1.067, 8.628, 21.817], [-1.066, 8.628, 20.086], [0.381, 7.796, 19.591], [3.271, 4.453, 23.085], [3.27, 6.123, 24.355], [3.27, 6.121, 26.08], [4.716, 5.287, 26.589], [3.27, 6.122, 21.817], [3.272, 6.12, 20.086], [4.718, 5.287, 19.588], [1.824, 6.958, 23.084], [1.824, 8.627, 24.355], [1.824, 8.626, 26.08], [3.27, 7.791, 26.589], [1.825, 8.628, 21.817], [1.828, 8.627, 20.085], [3.274, 7.79, 19.595], [0.01, 0.063, 16.276], [2.904, 1.688, 16.279], [-0.03, 3.387, 16.274], [0.998, 1.78, 14.749], [3.775, 3.379, 14.744], [0.996, 4.993, 14.745], [4.82, 1.714, 13.253], [1.924, 3.385, 13.157], [-0.968, 5.055, 13.255], [0.0, 0.0, 10.055], [2.892, 1.67, 10.055], [0.0, 3.339, 10.055], [0.964, 1.67, 8.533], [3.856, 3.339, 8.533], [0.964, 5.009, 8.533], [4.82, 1.67, 7.0], [1.928, 3.339, 7.0], [-0.964, 5.009, 7.0]]}, "structure_after_dft": {"cell_A": [[5.784, 0.0, 0.0], [-2.892, 5.009, 0.0], [0.0, 0.0, 33.589]], "symbols": ["W", "N", "Si", "N", "N", "Si", "N", "W", "N", "Si", "N", "N", "Si", "N", "W", "N", "Si", "N", "N", "Si", "N", "W", "N", "Si", "N", "N", "Si", "N", "S", "S", "S", "Ta", "Ta", "Ta", "S", "S", "S", "S", "S", "S", "Ta", "Ta", "Ta", "S", "S", "S"], "positions_A": [[0.375, 4.448, 23.012], [0.375, 6.118, 24.264], [0.375, 6.118, 25.997], [1.821, 5.283, 26.492], [0.374, 6.118, 21.76], [0.374, 6.119, 20.026], [1.818, 5.283, 19.538], [-1.071, 6.952, 23.013], [-1.071, 8.622, 24.264], [-1.071, 8.622, 25.998], [0.375, 7.787, 26.492], [-1.07, 8.623, 21.763], [-1.07, 8.623, 20.029], [0.376, 7.79, 19.537], [3.267, 4.448, 23.013], [3.267, 6.118, 24.264], [3.267, 6.118, 25.998], [4.713, 5.283, 26.491], [3.267, 6.116, 21.762], [3.267, 6.116, 20.028], [4.713, 5.282, 19.533], [1.821, 6.952, 23.012], [1.821, 8.622, 24.264], [1.821, 8.622, 25.998], [3.267, 7.787, 26.492], [1.821, 8.623, 21.762], [1.822, 8.622, 20.028], [3.269, 7.785, 19.543], [-0.001, 0.006, 16.292], [2.889, 1.675, 16.293], [-0.006, 3.351, 16.288], [0.961, 1.678, 14.764], [3.851, 3.345, 14.759], [0.962, 5.017, 14.76], [4.818, 1.677, 13.232], [1.924, 3.346, 13.232], [-0.968, 5.017, 13.233], [0.0, 0.0, 10.314], [2.892, 1.67, 10.314], [0.0, 3.339, 10.314], [0.964, 1.67, 8.786], [3.856, 3.339, 8.786], [0.964, 5.009, 8.786], [4.82, 1.67, 7.254], [1.928, 3.339, 7.254], [-0.964, 5.009, 7.254]]}}, {"contact_thickness": "2 layers", "contact_strains": [0.0327, 0.0327], "area_A2": 94.15, "weight": 0.193, "values": {"electron_barrier_eV": 2.274, "hole_barrier_eV": 0.42, "work_function_of_slab_underside_eV": 5.226, "vacuum_level_change_on_adding_sheet_eV": -0.096, "rigid_work_of_separation_J_per_m2": 0.301, "spacing_between_outer_planes_A": 3.253}, "largest_force_eV_per_A": 0.052, "structure_from_learned_potential": {"cell_A": [[-2.892, 10.018, 0.0], [-7.23, -7.513, 0.0], [0.0, 0.0, 33.369]], "symbols": ["W", "N", "Si", "N", "N", "Si", "N", "W", "N", "Si", "N", "N", "Si", "N", "W", "N", "Si", "N", "N", "Si", "N", "W", "N", "Si", "N", "N", "Si", "N", "W", "N", "Si", "N", "N", "Si", "N", "W", "N", "Si", "N", "N", "Si", "N", "W", "N", "Si", "N", "N", "Si", "N", "W", "N", "Si", "N", "N", "Si", "N", "W", "N", "Si", "N", "N", "Si", "N", "W", "N", "Si", "N", "N", "Si", "N", "W", "N", "Si", "N", "N", "Si", "N", "W", "N", "Si", "N", "N", "Si", "N", "W", "N", "Si", "N", "N", "Si", "N", "S", "S", "S", "S", "S", "S", "S", "S", "S", "Ta", "Ta", "Ta", "Ta", "Ta", "Ta", "Ta", "Ta", "Ta", "S", "S", "S", "S", "S", "S", "S", "S", "S", "S", "S", "S", "S", "S", "S", "S", "S", "S", "Ta", "Ta", "Ta", "Ta", "Ta", "Ta", "Ta", "Ta", "Ta", "S", "S", "S", "S", "S", "S", "S", "S", "S"], "positions_A": [[-9.16, 0.952, 22.865], [-9.161, 2.621, 24.134], [-9.161, 2.619, 25.859], [-7.715, 1.785, 26.368], [-9.161, 2.621, 21.595], [-9.162, 2.621, 19.863], [-7.717, 1.786, 19.372], [-10.606, 3.456, 22.863], [-10.606, 5.125, 24.133], [-10.607, 5.123, 25.859], [-9.161, 4.289, 26.367], [-10.606, 5.126, 21.594], [-10.605, 5.127, 19.861], [-9.162, 4.29, 19.364], [-12.052, 5.959, 22.864], [-12.053, 7.629, 24.135], [-12.053, 7.627, 25.86], [-10.606, 6.793, 26.368], [-12.052, 7.629, 21.6], [-12.048, 7.629, 19.87], [-10.603, 6.799, 19.37], [-7.715, 3.456, 22.862], [-7.715, 5.125, 24.132], [-7.715, 5.123, 25.858], [-6.269, 4.289, 26.367], [-7.714, 5.125, 21.59], [-7.713, 5.124, 19.855], [-6.265, 4.288, 19.365], [-9.16, 5.96, 22.861], [-9.161, 7.629, 24.133], [-9.161, 7.627, 25.859], [-7.715, 6.793, 26.367], [-9.159, 7.63, 21.594], [-9.156, 7.632, 19.862], [-7.711, 6.796, 19.365], [-10.605, 8.464, 22.865], [-10.607, 10.134, 24.135], [-10.607, 10.132, 25.86], [-9.161, 9.298, 26.368], [-10.606, 10.135, 21.599], [-10.605, 10.136, 19.87], [-9.16, 9.304, 19.371], [-6.269, 5.96, 22.862], [-6.27, 7.629, 24.133], [-6.27, 7.627, 25.859], [-4.823, 6.793, 26.368], [-6.268, 7.629, 21.594], [-6.265, 7.628, 19.862], [-4.818, 6.791, 19.372], [-7.714, 8.464, 22.863], [-7.715, 10.134, 24.134], [-7.715, 10.132, 25.859], [-6.269, 9.298, 26.368], [-7.714, 10.134, 21.596], [-7.712, 10.135, 19.863], [-6.267, 9.298, 19.368], [-9.16, 10.969, 22.864], [-9.161, 12.639, 24.134], [-9.162, 12.637, 25.859], [-7.715, 11.802, 26.368], [-9.16, 12.638, 21.595], [-9.16, 12.637, 19.862], [-7.713, 11.804, 19.368], [-3.377, 5.96, 22.866], [-3.378, 7.63, 24.135], [-3.378, 7.628, 25.86], [-1.931, 6.793, 26.369], [-3.378, 7.63, 21.6], [-3.376, 7.628, 19.871], [-1.929, 6.795, 19.382], [-4.823, 8.464, 22.865], [-4.823, 10.134, 24.134], [-4.824, 10.132, 25.86], [-3.377, 9.298, 26.368], [-4.823, 10.134, 21.596], [-4.823, 10.134, 19.864], [-3.378, 9.296, 19.373], [-6.268, 10.969, 22.864], [-6.269, 12.638, 24.134], [-6.27, 12.636, 25.86], [-4.823, 11.802, 26.368], [-6.269, 12.638, 21.596], [-6.267, 12.637, 19.864], [-4.821, 11.804, 19.368], [-7.715, 13.473, 22.864], [-7.716, 15.142, 24.134], [-7.716, 15.141, 25.859], [-6.269, 14.307, 26.368], [-7.714, 15.142, 21.596], [-7.711, 15.139, 19.864], [-6.262, 14.307, 19.373], [-1.928, 6.72, 16.045], [-4.343, 4.218, 16.046], [-0.966, 3.373, 16.048], [-6.741, 1.711, 16.046], [-3.374, 0.876, 16.046], [0.007, 0.046, 16.047], [-5.786, -1.635, 16.047], [-5.307, 7.563, 16.047], [-7.712, 5.052, 16.047], [-2.415, 4.768, 14.579], [-4.82, 2.27, 14.574], [-1.449, 1.429, 14.574], [-7.231, -0.239, 14.579], [-3.866, -1.069, 14.574], [-3.379, 8.116, 14.58], [-6.275, -3.581, 14.575], [-5.79, 5.614, 14.576], [-8.191, 3.104, 14.576], [-7.713, -2.187, 13.121], [-2.889, 2.823, 13.118], [-6.746, -5.529, 13.118], [-5.304, 0.32, 13.118], [-1.929, -0.519, 13.119], [-8.674, 1.152, 13.123], [-4.341, -3.02, 13.119], [-3.854, 6.164, 13.124], [-6.262, 3.661, 13.119], [-1.928, 6.678, 9.922], [-4.338, 4.174, 9.922], [-0.964, 3.339, 9.922], [-6.748, 1.67, 9.922], [-3.374, 0.835, 9.922], [0.0, 0.0, 9.922], [-5.784, -1.67, 9.922], [-5.302, 7.513, 9.922], [-7.712, 5.009, 9.922], [-2.41, 4.731, 8.462], [-4.82, 2.226, 8.462], [-1.446, 1.391, 8.462], [-7.23, -0.278, 8.462], [-3.856, -1.113, 8.462], [-3.374, 8.07, 8.462], [-6.266, -3.618, 8.462], [-5.784, 5.565, 8.462], [-8.194, 3.061, 8.462], [-7.712, -2.226, 7.0], [-2.892, 2.783, 7.0], [-6.748, -5.565, 7.0], [-5.302, 0.278, 7.0], [-1.928, -0.556, 7.0], [-8.676, 1.113, 7.0], [-4.338, -3.061, 7.0], [-3.856, 6.122, 7.0], [-6.266, 3.618, 7.0]]}, "structure_after_dft": {"cell_A": [[-2.892, 10.018, 0.0], [-7.23, -7.513, 0.0], [0.0, 0.0, 33.369]], "symbols": ["W", "N", "Si", "N", "N", "Si", "N", "W", "N", "Si", "N", "N", "Si", "N", "W", "N", "Si", "N", "N", "Si", "N", "W", "N", "Si", "N", "N", "Si", "N", "W", "N", "Si", "N", "N", "Si", "N", "W", "N", "Si", "N", "N", "Si", "N", "W", "N", "Si", "N", "N", "Si", "N", "W", "N", "Si", "N", "N", "Si", "N", "W", "N", "Si", "N", "N", "Si", "N", "W", "N", "Si", "N", "N", "Si", "N", "W", "N", "Si", "N", "N", "Si", "N", "W", "N", "Si", "N", "N", "Si", "N", "W", "N", "Si", "N", "N", "Si", "N", "S", "S", "S", "S", "S", "S", "S", "S", "S", "Ta", "Ta", "Ta", "Ta", "Ta", "Ta", "Ta", "Ta", "Ta", "S", "S", "S", "S", "S", "S", "S", "S", "S", "S", "S", "S", "S", "S", "S", "S", "S", "S", "Ta", "Ta", "Ta", "Ta", "Ta", "Ta", "Ta", "Ta", "Ta", "S", "S", "S", "S", "S", "S", "S", "S", "S"], "positions_A": [[-9.17, 0.941, 22.762], [-9.17, 2.611, 24.011], [-9.17, 2.61, 25.745], [-7.724, 1.776, 26.239], [-9.171, 2.611, 21.51], [-9.174, 2.611, 19.775], [-7.728, 1.776, 19.29], [-10.616, 3.445, 22.76], [-10.615, 5.115, 24.01], [-10.615, 5.115, 25.744], [-9.17, 4.28, 26.238], [-10.616, 5.115, 21.507], [-10.616, 5.116, 19.771], [-9.172, 4.279, 19.279], [-12.061, 5.949, 22.761], [-12.061, 7.619, 24.012], [-12.062, 7.619, 25.746], [-10.615, 6.784, 26.239], [-12.06, 7.619, 21.514], [-12.058, 7.62, 19.78], [-10.614, 6.788, 19.286], [-7.724, 3.445, 22.759], [-7.724, 5.115, 24.009], [-7.724, 5.114, 25.744], [-6.278, 4.28, 26.238], [-7.724, 5.114, 21.505], [-7.724, 5.114, 19.768], [-6.276, 4.278, 19.28], [-9.169, 5.949, 22.758], [-9.169, 7.618, 24.01], [-9.17, 7.619, 25.745], [-7.724, 6.784, 26.238], [-9.169, 7.62, 21.508], [-9.168, 7.622, 19.772], [-7.723, 6.785, 19.278], [-10.615, 8.454, 22.762], [-10.615, 10.124, 24.012], [-10.616, 10.123, 25.746], [-9.17, 9.288, 26.239], [-10.615, 10.124, 21.514], [-10.617, 10.125, 19.781], [-9.171, 9.294, 19.286], [-6.278, 5.949, 22.758], [-6.278, 7.618, 24.01], [-6.278, 7.619, 25.744], [-4.832, 6.784, 26.239], [-6.278, 7.619, 21.508], [-6.277, 7.617, 19.771], [-4.83, 6.78, 19.287], [-7.723, 8.454, 22.759], [-7.724, 10.123, 24.011], [-7.724, 10.123, 25.745], [-6.278, 9.288, 26.238], [-7.723, 10.124, 21.509], [-7.724, 10.124, 19.775], [-6.279, 9.288, 19.282], [-9.169, 10.959, 22.761], [-9.17, 12.628, 24.011], [-9.17, 12.628, 25.745], [-7.724, 11.793, 26.239], [-9.169, 12.628, 21.51], [-9.171, 12.628, 19.775], [-7.724, 11.795, 19.283], [-3.386, 5.949, 22.762], [-3.386, 7.619, 24.012], [-3.386, 7.619, 25.746], [-1.94, 6.784, 26.24], [-3.387, 7.618, 21.513], [-3.387, 7.618, 19.779], [-1.94, 6.785, 19.296], [-4.832, 8.454, 22.76], [-4.832, 10.123, 24.011], [-4.832, 10.123, 25.745], [-3.386, 9.289, 26.239], [-4.833, 10.124, 21.51], [-4.833, 10.122, 19.775], [-3.389, 9.285, 19.288], [-6.278, 10.958, 22.761], [-6.278, 12.628, 24.011], [-6.278, 12.628, 25.745], [-4.832, 11.793, 26.238], [-6.278, 12.627, 21.511], [-6.276, 12.627, 19.777], [-4.832, 11.792, 19.282], [-7.724, 13.462, 22.761], [-7.724, 15.132, 24.011], [-7.724, 15.132, 25.745], [-6.278, 14.297, 26.239], [-7.723, 15.131, 21.511], [-7.722, 15.13, 19.777], [-6.273, 14.298, 19.292], [-1.897, 6.641, 15.939], [-4.358, 4.135, 16.148], [-0.972, 3.335, 15.996], [-6.706, 1.678, 16.149], [-3.404, 0.856, 16.163], [0.009, 0.054, 15.951], [-5.79, -1.673, 15.998], [-5.364, 7.502, 15.95], [-7.719, 5.009, 16.0], [-2.58, 4.555, 14.565], [-4.807, 2.213, 14.558], [-1.69, 1.446, 14.564], [-7.066, -0.106, 14.563], [-3.93, -0.88, 14.566], [-3.383, 8.073, 14.707], [-6.268, -3.615, 14.43], [-5.729, 5.335, 14.564], [-7.968, 2.994, 14.569], [-7.752, -2.193, 13.18], [-2.923, 2.772, 12.974], [-6.764, -5.62, 13.185], [-5.298, 0.308, 12.974], [-1.933, -0.56, 13.133], [-8.68, 1.112, 13.135], [-4.294, -3.046, 13.18], [-3.863, 6.12, 13.137], [-6.245, 3.59, 12.985], [-1.928, 6.678, 10.17], [-4.338, 4.174, 10.17], [-0.964, 3.339, 10.17], [-6.748, 1.67, 10.17], [-3.374, 0.835, 10.17], [0.0, 0.0, 10.17], [-5.784, -1.67, 10.17], [-5.302, 7.513, 10.17], [-7.712, 5.009, 10.17], [-2.41, 4.731, 8.7], [-4.82, 2.226, 8.7], [-1.446, 1.391, 8.7], [-7.23, -0.278, 8.7], [-3.856, -1.113, 8.7], [-3.374, 8.07, 8.7], [-6.266, -3.618, 8.7], [-5.784, 5.565, 8.7], [-8.194, 3.061, 8.7], [-7.712, -2.226, 7.226], [-2.892, 2.783, 7.226], [-6.748, -5.565, 7.226], [-5.302, 0.278, 7.226], [-1.928, -0.556, 7.226], [-8.676, 1.113, 7.226], [-4.338, -3.061, 7.226], [-3.856, 6.122, 7.226], [-6.266, 3.618, 7.226]]}}], "notes_on_the_results": {"notes": ["in the second cell, the contact's top layer has distorted, by up to 0.25 Å, as in a charge density wave that fits this cell or by the sheet's pull, while the slab's bottom was held flat, so the barriers and the step in the vacuum level include any change that this makes in the contact"]}, "run_times": ["starting structure from the learned potential PET-MAD, 2 runs (46 to 145 atoms): 54 to 76 s each on 16 vCPUs (AMD EPYC).", "r²SCAN+rVV10 relaxation in our DFT code (46 atoms): 388 s on 16 vCPUs (Intel Xeon).", "r²SCAN+rVV10 single point in our DFT code (46 atoms): 135 s on 16 vCPUs (AMD EPYC).", "r²SCAN+rVV10 single points on the whole and its two parts in our DFT code (46 atoms): 46 s on 16 vCPUs (AMD EPYC).", "r²SCAN+rVV10 relaxation in our DFT code (145 atoms): 1,639 s on 60 vCPUs (AMD EPYC).", "r²SCAN+rVV10 single point in our DFT code (145 atoms): 317 s on 60 vCPUs (AMD EPYC).", "r²SCAN+rVV10 single points on the whole and its two parts in our DFT code (145 atoms): 254 s on 60 vCPUs (AMD EPYC)."]}